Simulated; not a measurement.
{"formula": "CuSbOSe", "space_group": "Pmc2_1", "property": "refractive index and optical absorption", "method": {"name": "r²SCAN by independent particles, moved to HSE06's gap, without excitons, local fields, phonons or spin–orbit coupling", "program": "dft", "known_error": "In our tests on 54 crystals with direct gaps over 1.2 eV, it missed the refractive index measured below the gap by 3% on average, while Abbe numbers were about a quarter too high, and absorption near the edge was often only half the measured."}, "notes": ["If p, d or f levels of Sb form a band edge, spin–orbit coupling mixes them, which can brighten a weak or forbidden transition, though not one that parity forbids, and can shrink the spread between polarisations.", "The onsets share the error of HSE06's gap. In our tests on 80 compounds of Cu or Ag, HSE06 missed the measured gap by 0.35 eV on average, and was usually too narrow.", "Coordinates of k are in the reciprocal axes of the conventional cell.", "The remaining notes are on the crystal's structure and ground state.", "r²SCAN puts Cu's and Ag's filled d levels too high, so such a compound's gap is typically 0.6 to 1.1 eV too narrow, and can close."], "caution": "Some of these results are doubtful; see the notes after them.", "structure": {"cell": {"a": 10.678, "b": 9.776, "c": 5.69}, "sites": [["Cu", "4c", 0.1265, 0.0341, 0], ["Cu", "4c", 0.3277, 0.0353, 0.3132], ["Sb", "2a", 0, 0.3343, 0.6954], ["Sb", "2b", 0.5, 0.3223, 0.5722], ["Sb", "4c", 0.254, 0.4012, 0.1265], ["O", "4c", 0.1428, 0.4725, 0.8238], ["O", "4c", 0.3655, 0.4572, 0.4497], ["Se", "2a", 0, 0.2213, 0.1126], ["Se", "2b", 0.5, 0.1701, 0.1922], ["Se", "4c", 0.2327, 0.1614, 0.6435]], "relaxed_in": "r²SCAN", "starting_structure": "a calculated one from the Open Quantum Materials Database"}, "values": {"refractive_index_at_long_wavelengths": 3.04, "electronic_permittivity": 9.24, "refractive_index_at_589_nm": 3.52, "refractive_index_at_589_nm_by_polarisation": {"along a": 3.97, "along b": 3.26, "along c": 3.3}, "birefringence_at_long_wavelengths": 0.249, "birefringence_at_589_nm": 0.71, "abbe_number": null, "onset_of_direct_absorption_at_1_per_μm_eV": 1.57, "onset_above_band_gap_eV": 0.3, "onset_of_direct_absorption_at_10_per_μm_eV": 2.06, "direct_absorption_at_589_nm_per_μm": 11, "efficiency_of_an_ideal_solar_cell_0.5_μm_thick_by_direct_absorption_percent": 24.4}, "ground_state": {"method": "r²SCAN", "program": "dft", "energy_above_hull_meV_per_atom": 56, "magnetic_order": "none"}, "notes_on_the_results": {"notes": ["Every transition is moved up by 0.59 eV, which makes the least direct gap 1.27 eV, as in HSE06. That is also its band gap.", "The transition across r²SCAN's least direct gap, at the zone-boundary point k = (0.5, 0.5, 0), is weak: its Kane energy 2|p|²/m is 0.01 eV, as a mean over polarisations (0.00 along a, 0.03 along b and 0.00 along c). The first transition at that point whose mean Kane energy is 1 eV or more lies 1.14 eV higher.", "Direct absorption that is under 1 per μm, but can still matter in a thick piece, begins at the least direct gap of 1.27 eV.", "Some polarisation reaches 1 per μm at 1.54 eV, and at 1.66 eV all of them do, a spread of 0.12 eV. By axis, it is first reached at 1.66 eV along a, 1.54 eV along b and 1.57 eV along c.", "Up to 8 eV, the mean ε₂, smoothed by 0.1 eV, has peaks of 9.7 at 3.7 eV and 9.2 at 5.4 eV.", "Light of 589 nm lies above the direct gap, so the index there is the real part of a complex one, which we haven't tested and which can change fast with the wavelength. The mean index rises by 0.0341 from 656 to 486 nm, for an Abbe number of 73.8, which doesn't count, since the crystal absorbs at or near those wavelengths.", "Sunlight (AM1.5G) offers 36.8 mA/cm² above the band gap of 1.27 eV, of which a film 500 nm thick on a mirror, with no reflection at its front, absorbs 27.5. With only the radiative loss of a perfect absorber with that gap, a film's efficiency would be 24.4%."]}, "run_times": {"this_property": ["HSE06 single point with band energies (32 atoms, 45 k-points, bands at 8 k-points): 1.8 min on 32 vCPUs (AMD EPYC).", "r²SCAN single point with independent-particle optics (32 atoms, 60 k-points, 30-point k-mesh for the optics, 340 bands, k·p interpolation between the k-points): 2.0 min on 16 vCPUs (Intel Xeon).", "r²SCAN single point with independent-particle optics (32 atoms, 60 k-points, 1 k-point for the optics, 44 empty bands): 98 s on 16 vCPUs (Intel Xeon).", "Together these used 1.9 vCPU-hours."]}}